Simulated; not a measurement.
{"material": "amorphous SiO₂/largely crystalline HfO₂ with an oxide layer of Rb", "family": "dipole layers between amorphous silica and largely crystalline hafnia", "design": {"dopant": "Rb", "codopant": null, "share": 50}, "added_cations_1e14_per_cm2": {"Rb": 7.26}, "method": "Learned potentials made this structure. NEP89 quenched the two films, and PET-MAD relaxed them, and then, with every mass set to 25 u, melted the middle of the stack at 5000 K, held it at 3200 K for 4.5 ps, cooled it to 1400 K in 9 ps and then to 100 K, and relaxed it. r²SCAN in our DFT code at 500 eV (PAW, Γ point, dipole correction) then relaxed it for up to 12 steps, towards 0.12 eV/Å. Atoms tagged 0 stayed where the potentials put them, and those tagged 2 moved as one body. The undoped stacks' and crystalline oxides' values were calculated beforehand in our DFT code, with the same PAW files. A threshold shift is the vacuum step of a blank, which is the same stack with a layer of HfO₂, less this stack's. Each film's order is measured by the strongest Bragg peak of its outermost 12 cations, which is 1 in a perfect crystal. With only that many atoms, even a glass has a sizeable peak by chance. They are mostly atoms that are held during the melt, so either film can be less ordered nearer the layer. A cell counts only if a chain of bonds to oxygen joins the silica to the hafnia. By our own rule, a bond is within 1.25 times the sum of two covalent radii, or 3.1 Å for Ag, Cd, Hg, Tl, Pb, Bi and Po. This test wasn't applied to the blank's cells, or to those of the check against measurements.", "check_against_measurements": {"summary": "This method missed its check against measured shifts twice. At first, against the stack with no layer, only three of La, Al, Y, Mg and Sc had the right sign, where four were asked. The blank was brought in after that, and Ti, Ta, Sr and three lanthanides were tried, the last with Y standing in for them in the melt. Differences between layers were then 0.32 V off (root mean square), where 0.25 was allowed and predicting no change gives 0.44. Against the blank, ten of the 11 shifts were too negative, and two of the three measured as positive weren't reproduced. The most negative shift was about twice the largest reported for it, and for the four new elements with negative measured shifts, differences were no better than predicting none. So the check supports a large change's direction, and not its size. Most measured doses are unknown, and two values are inferred from abstracts. The other elements, and the gap, thickness and energy, are unchecked.", "properties": {"threshold shift": {"bar": "missed, with differences between layers 0.32 V off, where 0.25 was allowed and predicting no change gives 0.44, and two of three measured positive shifts not reproduced", "least_change_taken_as_resolved": "0.75 V"}}}, "limits": "There is no silicon channel, gate metal or fixed charge, and the layer was put at the interface by hand. The potentials have no explicit long-range electrostatics. PET-MAD's energies favour large dipoles more than r²SCAN's do, so it probably exaggerates differences between layers. The slab's free faces can set its gap. The melt's height is fixed by an assumed volume for each oxide, which the added thickness mostly repeats.", "zero_of_the_shifts": "The blank only adds HfO₂ to HfO₂, which should shift nothing, yet its vacuum step lies 0.26 ± 0.05 V from that of the stack with no layer, for an unknown cause. So the zero of these shifts is unsure by about that much, and those from the blank were mostly more negative than the measured ones.", "cells": 112, "threshold_shift_V": {"mean": -2.166, "standard_error": 0.126}, "added_thickness_angstrom": {"mean": 2.868, "standard_error": 0.037}, "slab_gap_r2SCAN_plus_HSE06_opening_eV": {"mean": 3.858, "standard_error": 0.074}, "energy_per_cation_from_crystalline_oxide_eV": {"mean": -1.716, "standard_error": 0.032}, "single_cells_shifts_V": [-0.69, -1.78, -0.43, -2.47, -3.89, -2.18, -2.68, -2.55, -5.06, -3.51, -3.26, -3.3, -3.95, -4.52, -1.18, -3.52, -3.38, -1.18, -3.55, -2.62, -4.2, -0.55, -2.76, -3.32, -3.04, -0.79, -2.34, -3.94, -0.53, -1.73, -1.01, 1.08, -2.3, -1.56, -2.7, -2.75, -2.25, -0.32, -3.46, -3.09, -1.92, -1.56, -1.42, -1.33, -1.39, -2.8, -1.29, -1.82, -1.91, 0.79, -2.42, -0.72, 0.16, -3.12, -2.68, 0.97, -1.4, -1.52, -2.42, -2.76, -2.05, 0.86, -4.18, -3.07, -1.56, -0.94, -1.79, -2.67, -3.63, -3.67, -4.08, -2.27, -4.26, -2.9, -0.72, -1.31, -2.21, -1.86, -2.86, 1.54, -3.36, -2.67, -1.39, -2.84, -2.61, -2.26, -4.05, -0.7, -5.08, -2.19, -2.85, -1.96, -2.98, -2.28, -3.28, -2.46, -2.14, -5.11, -1.19, -2.34, -1.67, 0.04, -2.04, -1.64, -1.49, -1.71, -0.92, -1.43, 0.08, -3.56, -2.16, -0.93], "report": "Means over 112 cells, each ± its standard error. Learned potentials melted, quenched and relaxed them, and r²SCAN relaxed their middles further.\nLeft out: 9 because the gap was under 0.2 eV; 7 because an atom of the melt reached an outer face.\nThreshold shift from the blank: −2.17 ± 0.13 V. Single cells scatter by 1.34 V, with quartiles of −3.05, −2.25 and −1.39 V.\nThat is a dipole of −0.79 ± 0.05 D for each added cation, counted positive where the hafnia's side is positive.\nFrom the stack with no layer, the shift would be −1.91 ± 0.13 V. The check against measurements didn't settle which zero is better.\nFormal ionic charges on the same atoms, with no electronic screening, would give −2.76 ± 0.44 V from the blank.\nIn 4 of the cells, HSE06 at fixed atoms moves the shift by +0.01 ± 0.03 V. That isn't included.\nNo measured shift was compared for Rb.\nRb: effective coordination number 4.9, with Rb–O bonds of 2.87 Å. Of its oxygens, 56% also bind Si and 50% Hf. Its depths have a standard deviation of 2.0 Å.\nAgainst the stack with no layer, Si–O–Si bridges change by +1.6 ± 0.2 a cell, and oxygens on just one Si by −2.8 ± 0.3. Against the blank, whose HfO₂ itself opens about two bridges, they change by +3.7 ± 0.2 and −7.0 ± 0.3.\nIn 2 of the 112 cells in the mean, cutting 3 bonds or fewer would part the two films. The other 110 have a mean shift of −2.13 ± 0.13 V.\nThe outermost cations' strongest Bragg peak has a median of 1.00 in the hafnia and 0.58 in the silica.\nThickness added to the stack with no layer: +2.87 ± 0.04 Å. The melt was held 2.84 Å taller, by an assumed 39.2 Å³ for each added cation with its oxygen, so this thickness mostly repeats an input.\nGap of the whole slab: 3.86 ± 0.07 eV, against 5.09 in the blank. It is r²SCAN's mean of 2.89 eV, plus the 0.97 eV that HSE06 adds in 4 of the cells.\nIn r²SCAN the highest filled state lies 94% on O, with 25% in the two unmelted outer layers. In r²SCAN the lowest empty state lies 60% on O, 19% on Si, 13% on Rb, 8% on Hf, with 47% in the two unmelted outer layers. A state's shares are as our DFT code divides it among the atoms, and another division would give other shares.\nEnergy to take in a cation from Rb₂O (space group 225, relaxed in r²SCAN in VASP): −1.72 ± 0.03 eV. It includes what the fast quench leaves in the glass.\nr²SCAN's root mean square force on the melted atoms was 0.42 eV/Å before it relaxed them. The largest force left in a cell has a median of 0.11 eV/Å, and is at most 3.43.", "run_times": ["melt and quench of 2 cells with the learned potential PET-MAD, 64 runs (156 atoms): 2,021 to 5,232 s each on 4 vCPUs (AMD EPYC, Intel Xeon).", "r²SCAN relaxation in our DFT code, 121 runs (156 atoms): 140 to 1,164 s each on 16 vCPUs (AMD EPYC, Intel Xeon).", "HSE06 single point in our DFT code, 4 runs (156 atoms): 389 to 1,005 s each on 16 vCPUs (AMD EPYC, Intel Xeon)."]}